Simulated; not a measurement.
{"formula": "RbAg2Be2F7", "space_group": "R32", "property": "refractive index and optical absorption", "method": {"name": "r²SCAN by independent particles, moved to HSE06's gap, without excitons, local fields, phonons or spin–orbit coupling", "program": "dft", "known_error": "In our tests on 54 crystals with direct gaps over 1.2 eV, it missed the refractive index measured below the gap by 3% on average, while Abbe numbers were about a quarter too high, and absorption near the edge was often only half the measured."}, "notes": ["The onsets rest on HSE06's gap, which is too narrow in such halides, and leave out excitons, which lower a real edge and so take back part of that error. In our tests on five, that gap lay from 1.5 eV under the measured edge of absorption to 0.3 above it.", "The remaining notes are on the crystal's structure and ground state.", "r²SCAN puts Cu's and Ag's filled d levels too high, so such a compound's gap is typically 1 to 2 eV too narrow, and can close."], "caution": "Some of these results are doubtful; see the notes after them.", "values": {"refractive_index_at_long_wavelengths": 1.5, "electronic_permittivity": 2.26, "refractive_index_at_589_nm": 1.52, "refractive_index_at_589_nm_by_polarisation": {"across c": 1.52, "along c": 1.5}, "birefringence_at_long_wavelengths": 0.021, "birefringence_at_589_nm": 0.022, "abbe_number": 53, "onset_of_direct_absorption_at_1_per_μm_eV": 4.97, "onset_above_band_gap_eV": 0.67, "onset_of_direct_absorption_at_10_per_μm_eV": 6.2, "direct_absorption_at_589_nm_per_μm": 0, "efficiency_of_an_ideal_solar_cell_0.5_μm_thick_by_direct_absorption_percent": 0.0}, "structure": {"cell": {"a": 5.063, "c": 24.039}, "sites": [["Rb", "3a", 0, 0, 0], ["Ag", "6c", 0, 0, 0.1747], ["Be", "6c", 0, 0, 0.4344], ["F", "3b", 0, 0, 0.5], ["F", "18f", 0.0055, 0.2979, 0.4208]], "relaxed_in": "r²SCAN", "starting_structure": "a calculated one from the Alexandria database"}, "ground_state": {"method": "r²SCAN", "program": "dft", "energy_above_hull_meV_per_atom": 61, "magnetic_order": "none"}, "notes_on_the_results": {"notes": ["Every transition is moved up by 1.48 eV, which makes the least direct gap 4.42 eV, as in HSE06. The band gap in HSE06 is 4.30 eV, and without phonons nothing is absorbed between the two.", "The transition across r²SCAN's least direct gap, at Γ, is forbidden or nearly so: its Kane energy 2|p|²/m is under 0.01 eV. The first transition at that point whose mean Kane energy is 1 eV or more lies 1.77 eV higher.", "Direct absorption that is under 1 per μm, but can still matter in a thick piece, begins at the least direct gap of 4.42 eV.", "Some polarisation reaches 1 per μm at 4.93 eV, and at 5.16 eV all of them do, a spread of 0.24 eV. By axis, it is first reached at 4.93 eV across c and 5.16 eV along c.", "Up to 11 eV, the mean ε₂, smoothed by 0.1 eV, has peaks of 0.92 at 6.9 eV and 1.5 at 10.7 eV.", "Spin–orbit coupling, which is left out, narrows the least direct gap by 0.15 eV, and may move the onsets by as much."]}, "run_times": {"this_property": ["HSE06 single point with band energies (12 atoms, 64 k-points, bands at 2 k-points): 27 s on 16 vCPUs (Intel Xeon).", "r²SCAN single point with independent-particle optics (12 atoms, 108 k-points, 88 bands, k·p interpolation between the k-points): 43 s on 4 vCPUs (Intel Xeon).", "r²SCAN single point with independent-particle optics (12 atoms, 108 k-points, 1 k-point for the optics, 20 empty bands): 11 s on 4 vCPUs (Intel Xeon).", "Together these used 11 vCPU-minutes."]}}